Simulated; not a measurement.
{"formula": "Cs2PtSe2", "space_group": "Immm", "property": "band gap under pressure", "method": {"name": "r²SCAN+rVV10, from cells of slightly less and more volume with the shape and atoms relaxed, at 0 K", "program": "dft", "known_error": "In our tests of r²SCAN on nine mostly stiff crystals without moments, the gap's dE/d ln V was on average 1.0 eV from the measured one and its dE/dP 7 meV per GPa, though a soft crystal's error per GPa can be many times that."}, "notes": ["The slopes leave out spin–orbit coupling, which can change them.", "The remaining notes are on the crystal's structure and ground state.", "The gap in r²SCAN+rVV10 is typically 20 to 30% too narrow, by our tests."], "caution": "Some of these results are doubtful; see the notes after them.", "structure": {"cell": {"a": 3.823, "b": 7.754, "c": 10.629}, "sites": [["Cs", "4i", 0, 0, 0.3043], ["Pt", "2b", 0, 0.5, 0.5], ["Se", "4g", 0, 0.2074, 0]], "relaxed_in": "r²SCAN+rVV10", "starting_structure": "a calculated one, made by putting other elements into a structure from the Materials Project or the Crystallography Open Database and relaxing it with the learned potential PET-OMat"}, "values": {"gap_slope_with_pressure_meV_per_GPa": 2.6, "gap_slope_with_log_volume_eV": -0.08, "least_direct_gap_slope_with_log_volume_eV": -1.38, "hydrostatic_bulk_modulus_GPa": 31.4}, "ground_state": {"method": "r²SCAN+rVV10", "program": "dft", "energy_above_hull_meV_per_atom": 0, "band_gap_eV": 1.25, "band_gap_with_spin_orbit_eV": 1.23, "magnetic_order": "none"}, "notes_on_the_results": {"notes": ["With 2% less and more volume (steps of 0.02 in ln V), and the shape and atoms relaxed, the pressure changes by +0.66 and −0.60 GPa, which is a bulk modulus of 31.4 GPa. Each 1% of volume changes a by 0.14%, b by 0.55% and c by 0.31%.", "The r²SCAN+rVV10 gap changes by +1 meV when squeezed and by −2 meV when stretched, so dE/d ln V is −0.08 eV and dE/dP is 2.6 meV per GPa.", "The least direct gap changes by +28 meV when squeezed and by −27 meV when stretched, so its dE/d ln V is −1.38 eV and its dE/dP is 43.9 meV per GPa.", "A slope of under 1 eV in the volume is within the method's error, so even its sign is unsure.", "The remaining notes are on the crystal's structure and ground state.", "Learned potentials relaxed some other structures of this formula and put them higher, and DFT didn't calculate them, so one may still be lower."]}, "run_times": {"this_property": ["r²SCAN+rVV10 relaxation in a fixed cell, 6 runs (5 atoms, 288 k-points): from 4 s (3 steps) to 12 s (4 steps) on 16 vCPUs, summing to 56 s.", "r²SCAN+rVV10 single point with band energies, 3 runs (5 atoms, 72 k-points, bands at 60 k-points): 10 to 12 s each on 4 vCPUs (Intel Xeon), summing to 33 s.", "Together these used 17 vCPU-minutes."]}}